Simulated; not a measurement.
{"material": "amorphous SiO₂/largely crystalline HfO₂ with an oxide layer of 75% Ta and 25% Cs", "family": "dipole layers between amorphous silica and largely crystalline hafnia", "design": {"dopant": "Ta", "codopant": "Cs", "share": 25}, "added_cations_1e14_per_cm2": {"Cs": 1.81, "Ta": 5.44}, "method": "Learned potentials made this structure. NEP89 quenched the two films, and PET-MAD relaxed them, and then, with every mass set to 25 u, melted the middle of the stack at 5000 K, held it at 3200 K for 4.5 ps, cooled it to 1400 K in 9 ps and then to 100 K, and relaxed it. r²SCAN at 500 eV (PAW, Γ point, dipole correction) then relaxed it for up to 12 steps, towards 0.12 eV/Å. Atoms tagged 0 stayed where the potentials put them, and those tagged 2 moved as one body. The undoped stacks' and crystalline oxides' values were calculated beforehand in the DFT code, with the same PAW files. A threshold shift is the vacuum step of a blank, which is the same stack with a layer of HfO₂, less this stack's.", "check_against_measurements": "This method missed its check: for six elements, differences between mean shifts were 0.32 V off, where 0.25 was allowed and predicting no change gives 0.44. That supports a large change's direction, and not its size. The other quantities are unchecked. No measured shift was compared for Cs.", "limits": "There is no silicon channel, gate metal or fixed charge, and the layer was put at the interface by hand. The potentials have no explicit long-range electrostatics. PET-MAD's energies favour large dipoles more than r²SCAN's do, so it probably exaggerates differences between layers. The slab's free faces can set its gap. The melt's height is fixed by an assumed volume for each oxide, which the added thickness mostly repeats.", "note": "This is one small glass. Its step scatters from glass to glass by 0.6 to 1.2 V, depending on the layer, so only the mean of many is a prediction. A state's shares are as the DFT code divides it among the atoms, and another division would give other shares.", "zero_of_the_shifts": "The blank only adds HfO₂ to HfO₂, which should shift nothing, yet its vacuum step lies 0.26 ± 0.05 V from that of the stack with no layer, for an unknown cause. So the zero of these shifts is unsure by about that much, and those from the blank were mostly more negative than the measured ones.", "threshold_shift_of_all_cells_V": {"mean": -0.837, "standard_error": 0.093, "cells": 128, "mean_from_the_stack_with_no_layer": -0.572}, "r2SCAN": {"vacuum_step_hafnia_less_silica_eV": 1.426, "slab_gap_eV": 2.821, "highest_filled_state_shares": {"Si": 0.0, "O": 0.94, "Hf": 0.05, "Ta": 0.0, "Cs": 0.0}, "lowest_empty_state_shares": {"Si": 0.23, "O": 0.73, "Hf": 0.0, "Ta": 0.0, "Cs": 0.05}, "threshold_shift_V": -3.359, "largest_force_left_eV_per_angstrom": 0.063, "dopants": {"Cs": {"effective_coordination_number": 6.2, "oxygen_bond_angstrom": 3.134, "share_of_its_oxygens_on_Si": 0.71, "share_of_its_oxygens_on_Hf": 0.07}, "Ta": {"effective_coordination_number": 4.74, "oxygen_bond_angstrom": 1.922, "share_of_its_oxygens_on_Si": 0.09, "share_of_its_oxygens_on_Hf": 0.48}}, "Si_O_Si_bridges": 47, "oxygens_on_one_Si": 2, "O_O_bonds": 0}, "structure_from_the_learned_potentials": {"cell_angstrom": [10.5, 10.5, 30.0], "elements": "Si O O O O Si Si O O O Si O Si O O Si Si O Si Si O O O O O O O Si O O Si O O O O O O O Si O Si Si O O Si O Si O O O O Si O O O O Si O O O Si O O Si O O Si O O Si Si Si O Hf Hf O O O O O O O O Hf O Hf O O O O O Hf O Hf O Hf O O O O O Hf Hf O O Hf Hf O O O O O Hf Hf O O O O Hf Hf O O O O Hf Hf O O O O Hf Hf O O Hf Hf O Hf Hf O O O Hf O O O O Ta O O O O Ta O Cs Cs Ta O O O O O Ta O O Ta Ta O", "tags": "000001011011011100101010101100101100001101100101011011011110000110100100221222121111112221212121122121112212111222111122122112111222222112212211111111111111111111111111", "positions_angstrom": [[2.89, 8.423, 5.812], [7.888, 6.806, 6.16], [8.286, 2.009, 7.138], [9.665, 8.575, 5.664], [4.387, 8.602, 5.237], [9.034, 2.851, 11.599], [6.776, 9.222, 8.693], [4.171, 3.542, 9.66], [0.624, 5.094, 13.025], [8.072, 8.752, 7.83], [0.136, 9.557, 12.155], [0.218, 5.544, 10.42], [1.938, 3.24, 6.879], [7.268, 0.077, 9.463], [8.748, 6.188, 13.315], [9.164, 5.394, 9.96], [1.843, 8.073, 8.353], [3.144, 2.26, 6.399], [8.358, 7.256, 12.173], [1.388, 6.0, 6.354], [5.908, 2.023, 10.597], [4.971, 0.527, 5.647], [1.592, 8.805, 12.334], [1.742, 9.541, 5.455], [8.585, 3.948, 10.454], [8.966, 5.626, 8.348], [8.325, 6.55, 10.694], [9.668, 4.917, 13.746], [0.643, 9.047, 7.812], [0.4, 2.81, 6.575], [0.543, 1.191, 10.106], [2.182, 4.626, 6.116], [4.215, 8.329, 11.689], [9.028, 3.565, 13.048], [7.006, 9.18, 5.402], [5.868, 2.868, 6.091], [1.496, 6.551, 7.885], [10.315, 5.756, 6.056], [2.645, 7.99, 11.446], [6.112, 8.306, 9.857], [8.16, 8.385, 6.235], [6.899, 0.782, 10.888], [8.116, 1.509, 11.634], [10.125, 0.452, 6.184], [8.85, 5.644, 6.725], [2.158, 1.539, 10.023], [0.329, 9.528, 6.274], [2.293, 8.233, 9.858], [4.987, 1.571, 8.15], [10.473, 2.34, 11.091], [2.448, 6.41, 11.665], [9.874, 1.693, 7.156], [0.226, 10.225, 10.657], [6.093, 10.201, 11.767], [2.157, 7.042, 5.377], [6.846, 7.809, 12.338], [5.785, 8.63, 11.467], [2.155, 3.945, 11.154], [9.442, 8.452, 12.124], [5.635, 9.435, 7.567], [4.702, 1.822, 6.558], [6.578, 3.609, 8.452], [3.113, 8.473, 7.429], [1.327, 5.256, 11.593], [10.382, 0.173, 13.248], [1.97, 3.516, 8.464], [2.608, 3.098, 9.886], [10.328, 1.296, 8.641], [8.047, 4.34, 6.261], [5.456, 2.68, 9.231], [7.188, 3.207, 6.983], [5.518, 9.542, 5.953], [3.442, 2.128, 22.936], [10.441, 0.657, 24.329], [3.632, 4.736, 17.512], [6.937, 2.127, 22.94], [5.186, 4.615, 24.706], [5.192, 7.056, 24.756], [5.191, 0.766, 20.678], [5.193, 9.864, 24.702], [0.08, 1.463, 19.199], [5.101, 5.979, 20.861], [8.5, 8.717, 21.135], [3.49, 10.019, 20.551], [6.316, 8.392, 16.395], [10.447, 4.843, 20.651], [10.438, 4.655, 22.748], [10.436, 7.378, 22.943], [10.447, 9.906, 22.744], [5.247, 6.194, 17.415], [1.694, 9.861, 24.7], [5.129, 7.285, 19.293], [3.439, 4.656, 22.75], [3.192, 5.151, 20.738], [10.439, 2.13, 22.942], [6.942, 4.89, 20.648], [3.502, 3.642, 19.43], [3.44, 7.376, 22.946], [8.687, 4.615, 24.704], [1.455, 6.073, 20.754], [6.944, 7.374, 22.937], [1.906, 2.287, 19.35], [8.658, 7.61, 19.433], [10.071, 4.108, 18.779], [1.694, 1.803, 24.752], [3.442, 0.657, 24.327], [5.303, 2.392, 19.225], [8.686, 7.059, 24.763], [6.954, 8.934, 18.979], [7.015, 3.592, 19.114], [8.675, 0.824, 20.79], [3.446, 9.901, 22.745], [6.94, 5.908, 24.333], [8.688, 3.245, 23.231], [5.435, 3.422, 21.075], [4.884, 3.248, 17.396], [5.184, 8.688, 21.065], [1.718, 3.541, 17.476], [6.939, 0.659, 24.331], [8.689, 8.495, 23.228], [1.918, 0.892, 20.838], [1.687, 4.611, 24.704], [8.694, 9.868, 24.696], [3.389, 6.2, 18.988], [8.672, 2.324, 19.276], [1.689, 8.492, 23.228], [3.66, 8.701, 15.901], [1.7, 8.944, 21.082], [3.318, 5.698, 15.803], [5.187, 1.808, 24.759], [5.189, 3.247, 23.231], [5.193, 8.493, 23.229], [1.683, 7.053, 24.758], [6.94, 9.904, 22.748], [10.435, 5.907, 24.334], [6.958, 10.232, 20.664], [3.435, 1.034, 18.805], [1.69, 3.245, 23.228], [3.437, 5.906, 24.336], [1.588, 3.499, 21.035], [8.688, 1.808, 24.758], [6.941, 4.652, 22.749], [0.137, 10.353, 20.684], [8.719, 3.51, 21.071], [1.624, 9.509, 17.89], [9.867, 9.359, 19.125], [5.532, 6.459, 14.307], [3.372, 10.072, 17.158], [8.998, 2.486, 17.184], [9.7, 7.421, 17.571], [8.919, 6.1, 20.706], [2.523, 0.845, 16.109], [10.387, 3.574, 16.738], [0.572, 9.556, 15.503], [4.7, 2.744, 14.407], [4.891, 6.123, 8.267], [10.358, 9.13, 17.193], [9.806, 4.818, 15.356], [8.659, 10.09, 16.798], [6.998, 1.02, 18.829], [2.444, 1.13, 13.458], [4.072, 9.011, 18.791], [6.838, 9.888, 17.285], [5.25, 0.319, 16.852], [0.449, 2.416, 15.324], [4.736, 7.033, 15.754], [1.174, 0.792, 14.636], [6.993, 6.459, 19.276]]}, "structure_after_r2SCAN": {"cell_angstrom": [10.5, 10.5, 30.0], "elements": "Si O O O O Si Si O O O Si O Si O O Si Si O Si Si O O O O O O O Si O O Si O O O O O O O Si O Si Si O O Si O Si O O O O Si O O O O Si O O O Si O O Si O O Si O O Si Si Si O Hf Hf O O O O O O O O Hf O Hf O O O O O Hf O Hf O Hf O O O O O Hf Hf O O Hf Hf O O O O O Hf Hf O O O O Hf Hf O O O O Hf Hf O O O O Hf Hf O O Hf Hf O Hf Hf O O O Hf O O O O Ta O O O O Ta O Cs Cs Ta O O O O O Ta O O Ta Ta O", "tags": "000001011011011100101010101100101100001101100101011011011110000110100100221222121111112221212121122121112212111222111122122112111222222112212211111111111111111111111111", "positions_angstrom": [[2.89, 8.423, 5.812], [7.888, 6.806, 6.16], [8.286, 2.009, 7.138], [9.665, 8.575, 5.664], [4.387, 8.602, 5.237], [9.122, 2.713, 11.51], [6.776, 9.222, 8.693], [4.161, 3.483, 9.68], [0.682, 5.102, 12.98], [8.072, 8.752, 7.83], [0.12, 9.324, 11.975], [0.214, 5.502, 10.396], [1.938, 3.24, 6.879], [7.259, 0.081, 9.437], [8.807, 6.146, 13.357], [9.175, 5.245, 9.93], [1.843, 8.073, 8.353], [3.144, 2.26, 6.399], [8.346, 7.085, 12.134], [1.388, 6.0, 6.354], [5.948, 2.011, 10.591], [4.971, 0.527, 5.647], [1.539, 8.533, 12.258], [1.742, 9.541, 5.455], [8.758, 3.698, 10.234], [8.966, 5.626, 8.348], [8.18, 6.198, 10.761], [9.725, 4.837, 13.678], [0.643, 9.047, 7.812], [0.4, 2.81, 6.575], [0.606, 1.043, 10.062], [2.182, 4.626, 6.116], [4.251, 8.243, 11.673], [9.074, 3.566, 12.861], [7.006, 9.18, 5.402], [5.868, 2.868, 6.091], [1.496, 6.551, 7.885], [10.315, 5.756, 6.056], [2.697, 7.86, 11.401], [6.158, 8.288, 9.859], [8.16, 8.385, 6.235], [6.909, 0.749, 10.88], [8.148, 1.419, 11.617], [10.125, 0.452, 6.184], [8.85, 5.644, 6.725], [2.203, 1.432, 9.895], [0.329, 9.528, 6.274], [2.384, 8.197, 9.824], [4.987, 1.571, 8.15], [10.559, 2.111, 11.132], [2.561, 6.256, 11.473], [9.874, 1.693, 7.156], [0.327, 10.03, 10.493], [6.084, 10.168, 11.739], [2.157, 7.042, 5.377], [6.906, 7.795, 12.328], [5.816, 8.582, 11.477], [2.09, 3.805, 11.131], [9.454, 8.21, 11.787], [5.635, 9.435, 7.567], [4.702, 1.822, 6.558], [6.578, 3.609, 8.452], [3.113, 8.473, 7.429], [1.356, 5.18, 11.538], [10.287, -0.079, 13.05], [1.97, 3.516, 8.464], [2.602, 3.006, 9.862], [10.328, 1.296, 8.641], [8.047, 4.34, 6.261], [5.469, 2.667, 9.238], [7.188, 3.207, 6.983], [5.518, 9.542, 5.953], [3.629, 1.554, 22.477], [10.628, 0.084, 23.87], [3.814, 4.203, 17.072], [7.124, 1.554, 22.481], [5.373, 4.041, 24.246], [5.379, 6.482, 24.297], [5.372, 0.198, 20.204], [5.38, 9.291, 24.243], [0.278, 0.931, 18.761], [5.31, 5.416, 20.402], [8.67, 8.15, 20.659], [3.683, 9.447, 20.102], [6.456, 7.835, 15.912], [10.651, 4.315, 20.242], [10.625, 4.082, 22.289], [10.623, 6.805, 22.484], [10.634, 9.333, 22.285], [5.428, 5.632, 16.924], [1.881, 9.288, 24.24], [5.336, 6.72, 18.841], [3.626, 4.082, 22.291], [3.4, 4.587, 20.295], [10.626, 1.556, 22.483], [7.143, 4.323, 20.195], [3.708, 3.08, 18.978], [3.627, 6.803, 22.487], [8.874, 4.041, 24.245], [1.667, 5.522, 20.33], [7.131, 6.801, 22.478], [2.114, 1.734, 18.909], [8.836, 7.048, 18.968], [10.228, 3.607, 18.355], [1.881, 1.23, 24.293], [3.629, 0.084, 23.868], [5.495, 1.838, 18.772], [8.872, 6.486, 24.304], [7.121, 8.355, 18.519], [7.206, 3.024, 18.658], [8.854, 0.265, 20.337], [3.633, 9.328, 22.286], [7.127, 5.335, 23.874], [8.875, 2.671, 22.772], [5.619, 2.862, 20.609], [5.058, 2.7, 16.937], [5.362, 8.117, 20.592], [1.892, 3.023, 17.088], [7.126, 0.086, 23.872], [8.876, 7.921, 22.769], [2.13, 0.338, 20.385], [1.874, 4.038, 24.245], [8.88, 9.294, 24.237], [3.587, 5.653, 18.546], [8.85, 1.752, 18.847], [1.876, 7.919, 22.769], [3.798, 8.175, 15.431], [1.88, 8.392, 20.593], [3.433, 5.195, 15.385], [5.374, 1.234, 24.299], [5.376, 2.673, 22.772], [5.38, 7.919, 22.77], [1.87, 6.48, 24.299], [7.127, 9.331, 22.288], [10.622, 5.334, 23.875], [7.144, 9.66, 20.215], [3.624, 0.469, 18.321], [1.877, 2.672, 22.769], [3.624, 5.333, 23.876], [1.778, 2.944, 20.571], [8.874, 1.234, 24.299], [7.128, 4.079, 22.29], [0.345, 9.808, 20.243], [8.907, 2.955, 20.614], [1.803, 8.972, 17.426], [10.026, 8.844, 18.662], [5.541, 6.015, 13.76], [3.537, 9.538, 16.729], [9.214, 1.925, 16.76], [9.905, 6.886, 17.098], [9.116, 5.558, 20.246], [2.706, 0.375, 15.677], [10.538, 3.126, 16.418], [0.707, 9.14, 15.078], [4.935, 1.985, 14.14], [4.779, 6.115, 8.576], [10.507, 8.612, 16.764], [9.873, 4.522, 15.235], [8.788, 9.526, 16.32], [7.18, 0.444, 18.358], [2.456, 0.671, 12.978], [4.281, 8.463, 18.298], [6.986, 9.322, 16.835], [5.42, -0.234, 16.351], [0.643, 2.094, 14.882], [4.859, 6.519, 15.3], [1.307, 0.419, 14.304], [7.192, 5.883, 18.803]]}, "run_times": ["melt and quench of 2 cells with the learned potential PET-MAD, 64 runs (168 atoms): 2,110 to 6,771 s each on 4 vCPUs (AMD EPYC, Intel Xeon).", "r²SCAN relaxation, 128 runs (168 atoms): 144 to 1,174 s each on 16 vCPUs (AMD EPYC, Intel Xeon).", "HSE06 single point, 4 runs (168 atoms): 467 to 1,101 s each on 16 vCPUs (AMD EPYC)."]}